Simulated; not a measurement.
{"formula": "Ho2CuB4O10", "space_group": "P2_1/c", "property": "electric field gradients and quadrupole couplings", "method": {"name": "r²SCAN+U (U = 3 eV on Cu)", "program": "our DFT code", "known_error": "In our tests on 74 crystals, none a known magnet or with a U, 83 quadrupole couplings lay typically 10% from the measured ones, but small ones can be far off, and in four salts with nearly degenerate d orbitals Fe's Mössbauer splittings were mostly 1.6 to 3 times too large."}, "notes": ["The gradients are for atoms at rest. Vzz is the tensor's principal value of largest size. A coupling is the size of eQVzz/h, for the isotope's tabulated quadrupole moment Q (Stone, IAEA, INDC(NDS)-0833, 2021). A site's number counts its element's sites in the structure's order.", "The gradients are those of the magnetic state, whose order, uneven filling of the orbitals or slight distortion can give a site a gradient or an asymmetry that the structure's symmetry forbids. Where it makes a site's atoms differ, the largest is given. An NQR line leaves out the hyperfine field of that order, which would split it.", "Any hyperfine field from the 4f moments of Ho is left out.", "The remaining notes are on the crystal's structure and ground state.", "Ho is calculated as trivalent, with its 4f electrons held in the core, so their moment and levels are left out. Its PAW file is pslibrary's, regenerated with an added f projector that was set by agreement with VASP.", "In our tests on ten oxides and oxychlorides of divalent Cu, the gap in r²SCAN with a U missed measured ones by 0.4 eV on average, and was from 1.0 too narrow to 0.4 too wide.", "r²SCAN+U can choose the wrong magnetic order, or give one to a crystal that really has none."], "caution": "Some of these results are doubtful; see the notes after them.", "structure": {"cell": {"a": 4.543, "b": 7.223, "c": 9.3, "beta": 90.45}, "sites": [["Ho", "4e", 0.003, 0.1038, 0.6657], ["Cu", "2a", 0, 0, 0], ["B", "4e", 0.4634, 0.7326, 0.0815], ["B", "4e", 0.4697, 0.0978, 0.1614], ["O", "4e", 0.2155, 0.5902, 0.3355], ["O", "4e", 0.2332, 0.6107, 0.0419], ["O", "4e", 0.3226, 0.5884, 0.6386], ["O", "4e", 0.3388, 0.1662, 0.2992], ["O", "4e", 0.3529, 0.2195, 0.0454]], "relaxed_in": "r²SCAN+U (U = 3 eV on Cu)", "starting_structure": "a measured one from the Crystallography Open Database"}, "values": {"sites": {"Ho": {"Vzz_1e21_V_per_m2": null}, "Cu": {"Vzz_1e21_V_per_m2": -17.5, "asymmetry": 0.47, "Vzz_axis": "at 89° to its shortest bond (to O)", "isotope": "63Cu", "quadrupole_coupling_size_MHz": 93.1, "highest_NQR_line_MHz": 48.2}, "B1": {"Vzz_1e21_V_per_m2": -0.84, "asymmetry": 0.73, "isotope": "11B", "quadrupole_coupling_size_MHz": 0.827, "highest_NQR_line_MHz": 0.448}, "B2": {"Vzz_1e21_V_per_m2": -0.37, "asymmetry": 0.89, "isotope": "11B", "quadrupole_coupling_size_MHz": 0.366, "highest_NQR_line_MHz": 0.206}, "O1": {"Vzz_1e21_V_per_m2": 6.96, "asymmetry": 0.41, "isotope": "17O", "quadrupole_coupling_size_MHz": 4.31, "highest_NQR_line_MHz": 1.25}, "O2": {"Vzz_1e21_V_per_m2": 7.29, "asymmetry": 0.26, "isotope": "17O", "quadrupole_coupling_size_MHz": 4.52, "highest_NQR_line_MHz": 1.34}, "O3": {"Vzz_1e21_V_per_m2": 6.49, "asymmetry": 0.94, "isotope": "17O", "quadrupole_coupling_size_MHz": 4.02, "highest_NQR_line_MHz": 1.07}, "O4": {"Vzz_1e21_V_per_m2": 8.17, "asymmetry": 0.69, "isotope": "17O", "quadrupole_coupling_size_MHz": 5.06, "highest_NQR_line_MHz": 1.41}, "O5": {"Vzz_1e21_V_per_m2": 8.3, "asymmetry": 0.79, "isotope": "17O", "quadrupole_coupling_size_MHz": 5.14, "highest_NQR_line_MHz": 1.41}}}, "ground_state": {"method": "r²SCAN+U", "program": "our DFT code", "energy_above_hull_meV_per_atom": 0, "magnetic_order_without_4f_moments": "ferromagnetic", "kind_of_order_is_decided_in_this_method": false}, "notes_on_the_results": {"notes": ["In 10²¹ V/m², Vzz comes out as +17.5 (asymmetry 0.38) at Ho. That isn't given as a value, since the 4f electrons are frozen as a round shell, which leaves out their own gradient.", "By Löwdin's projections, Cu's d orbitals hold 9.28 electrons, and dxy + dx²−y² − (dxz + dyz)/2 − dz² is −0.63, with z along the axis of Vzz. These counts move charge from anions to cations, so they compare only between sites with like neighbours, and to about 0.03 electron. A positive imbalance makes Vzz more positive, but uneven p orbitals, which aren't counted, often outweigh it.", "Where the asymmetry is near 1, Vzz's sign and axis say little.", "The remaining notes are on the crystal's structure and ground state.", "The magnetic order is undecided, since the lowest states are too close to rank with confidence.", "The electrons with a U may settle in several states, and this is the lowest that a search found in this cell."]}, "run_times": {"this_property": ["Our DFT code, r²SCAN+U single point with electric field gradients (34 atoms, 120 k-points, spin-polarised): 54 s on 16 vCPUs (AMD EPYC).", "Our DFT code, r²SCAN+U single point (34 atoms, 120 k-points, spin-polarised): 56 s on 16 vCPUs (AMD EPYC).", "Together these used 29 vCPU-minutes."]}}